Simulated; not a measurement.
{"formula": "LaTl2Sn", "space_group": "P4/mmm", "property": "electric field gradients and quadrupole couplings", "method": {"name": "r²SCAN", "program": "dft", "known_error": "In our tests on 74 crystals, 83 quadrupole couplings of various elements lay typically 10% from the measured ones, and within 25% four times in five, though small ones can be far off."}, "notes": ["The gradients are for atoms at rest. Vzz is the tensor's principal value of largest size. A coupling is the size of eQVzz/h, for the isotope's tabulated quadrupole moment Q (Stone, IAEA, INDC(NDS)-0833, 2021).", "Spin–orbit coupling is left out, which can move the gradients at and beside Tl and Sn. In our tests it moved some heavy elements' by next to nothing, and Bi's in Bi₂Se₃ by over half.", "We haven't compared a gradient at Tl with measurement, so the known error doesn't cover it."], "caution": "Some of these results are doubtful; see the notes after them.", "values": {"sites": {"La": {"Vzz_1e21_V_per_m2": 3.54, "asymmetry": 0.0, "Vzz_axis": "along c", "isotope": "139La", "quadrupole_coupling_size_MHz": 17.6, "highest_NQR_line_MHz": 3.78}, "Tl": {"Vzz_1e21_V_per_m2": 21.0, "asymmetry": 0.18}, "Sn": {"Vzz_1e21_V_per_m2": 22.0, "asymmetry": 0.0}}}, "structure": {"cell": {"a": 4.789, "c": 4.976}, "sites": [["La", "1a", 0, 0, 0], ["Tl", "2e", 0, 0.5, 0.5], ["Sn", "1c", 0.5, 0.5, 0]], "relaxed_in": "r²SCAN", "starting_structure": "a calculated one from the Alexandria database"}, "ground_state": {"method": "r²SCAN", "program": "dft", "energy_above_hull_meV_per_atom": 2, "magnetic_order": "none"}, "notes_on_the_results": {"notes": ["At Tl and Sn, a coarser mesh of k-points may change the gradient by up to a quarter, or by 0.04 × 10²¹ V/m² where it is small."]}, "run_times": {"this_property": ["r²SCAN single point with electric field gradients (4 atoms, 8,670 k-points): 9 s on 16 vCPUs (AMD EPYC).", "r²SCAN single point with electric field gradients (4 atoms, 3,528 k-points): 44 s on 4 vCPUs (Intel Xeon).", "Together these used 5.3 vCPU-minutes."]}}